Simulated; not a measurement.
{"formula": "PdPb2", "space_group": "I4/mcm", "property": "sound speeds, the Debye temperature, and rough estimates of the thermal conductivity", "method": {"name": "Christoffel's equation for sound, starting from the crystal as relaxed in vdW-DF-cx", "program": "VASP 6.6.1", "run_in": "vdW-DF-cx", "by_quantity": ["Debye temperature, longitudinal speed of sound, transverse speed of sound: vdW-DF-cx, from the elastic constants"], "in_general": "The elastic constants, from strained cells in the ground state's own method, give the speeds and the Debye temperature. Cahill's model gives the conductivity of a glass, and Slack's formula a rough one for the crystal, with no scattering calculated and the anharmonicity guessed from Poisson's ratio. In our test on 51 measured crystals, with r²SCAN's elastic constants, Slack's was typically off by a factor of 2.6, either way. The ground state's own program gives the stresses. Our own scripts fit the elastic constants to them, and apply the published formulas."}, "structure": {"cell": {"a": 6.905, "c": 5.81}, "sites": [["Pd", "4a", 0, 0, 0.25], ["Pb", "8h", 0.1624, 0.6624, 0]], "relaxed_in": "vdW-DF-cx", "starting_structure": "a measured one from the Crystallography Open Database"}, "values": {"longitudinal_sound_speed_of_a_polycrystal_in_km/s": 2.95, "shear_sound_speed_of_a_polycrystal_in_km/s": 1.32, "Debye_mean_of_the_sound_speeds_in_km/s": 1.49, "highest_sound_speed_in_any_direction_in_km/s": 3.09, "lowest_sound_speed_in_any_direction_in_km/s": 1.11, "acoustic_impedance_of_a_polycrystal_in_MRayl": 36.8, "Debye_temperature_from_the_elastic_constants_in_K": 155, "least_lattice_thermal_conductivity_at_300_K_by_Cahill's_model_in_W/(m_K)": 0.37, "lattice_thermal_conductivity_at_300_K_by_Slack's_formula_in_W/(m_K)": null}, "notes_on_the_results": {"notes": ["Sound, from the elastic constants by VASP's vdW-DF-cx: in a polycrystal 2.95 km/s lengthwise and 1.32 in shear, from a bulk modulus of 79.2 GPa, a shear modulus of 21.9 GPa and a density of 12.49 g/cm³. Its acoustic impedance is 36.8 MRayl.", "The three waves' speeds in km/s are 3.07, 1.43 and 1.11 along a; 3.09, 1.11 and 1.11 along c. Over all directions they range from 1.11 to 3.09.", "Debye temperature: 155 K, from a mean speed of 1.49 km/s, which is over the single crystal's directions and weights the slowest waves most.", "Cahill's model gives 0.37 W/(m K) at 300 K for the conductivity that its lattice would have as a glass, which is roughly the least that it could have.", "In vdW-DF-cx it is a metal, whose electrons carry and scatter heat, so Slack's estimate is left out."]}, "run_times": {"this_calculation": ["The learned potential PET-OMat, finite-difference Hessian to precondition DFT's relaxation, 4 runs (6 atoms): 8 to 9 s each on 4 vCPUs (Intel Xeon), summing to 34 s.", "VASP, vdW-DF-cx relaxation in a fixed cell for the elastic constants, 4 runs (6 atoms, 12×12×12 k-mesh): from 14 min (3 steps) to 43 min (4 steps) on 16 vCPUs, summing to 99 min.", "Together these used 26 vCPU-hours."]}}